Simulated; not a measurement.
{"formula": "Cs3EuF7", "space_group": "Cm", "property": "electric field gradients and quadrupole couplings", "method": {"name": "r²SCAN", "program": "dft", "known_error": "In our tests on 74 crystals, none a known magnet or with a U, 83 quadrupole couplings lay typically 10% from the measured ones, but small ones can be far off, and in four salts with nearly degenerate d orbitals Fe's Mössbauer splittings were mostly 1.6 to 3 times too large."}, "notes": ["The gradients are for atoms at rest. Vzz is the tensor's principal value of largest size. A coupling is the size of eQVzz/h, for the isotope's tabulated quadrupole moment Q (Stone, IAEA, INDC(NDS)-0833, 2021). A site's number counts its element's sites in the structure's order.", "Spin–orbit coupling is left out, which can move the gradients at and beside Eu. In our tests it moved some heavy elements' by next to nothing, and Bi's in Bi₂Se₃ by over half.", "The gradients are those of the magnetic state, whose order, uneven filling of the orbitals or slight distortion can give a site a gradient or an asymmetry that the structure's symmetry forbids. Where it makes a site's atoms differ, the largest is given. An NQR line leaves out the hyperfine field of that order, which would split it.", "The remaining notes are on the crystal's structure and ground state.", "r²SCAN puts Eu's filled 4f levels too high, which narrows the gap of a compound of divalent Eu or closes it, and its volume can be 5% too small. It also binds trivalent Eu too weakly, by about 0.6 eV for each Eu atom beyond its usual error, in our test against measurement.", "Beside the open 4f shell of trivalent Ce, Eu or Yb, the gap in r²SCAN usually opens at the 4f levels, and was 4 to 8 times too narrow in our tests on five oxides.", "r²SCAN can choose the wrong magnetic order, or give one to a crystal that really has none."], "caution": "Some of these results are doubtful; see the notes after them.", "values": {"sites": {"Cs1": {"Vzz_1e21_V_per_m2": 12.6, "asymmetry": 0.31, "Vzz_axis": "at 50° to its shortest bond (to F)", "isotope": "133Cs", "quadrupole_coupling_size_MHz": 1.05, "highest_NQR_line_MHz": 0.222}, "Cs2": {"Vzz_1e21_V_per_m2": 10.5, "asymmetry": 0.9, "Vzz_axis": "at 67° to its shortest bond (to F)", "isotope": "133Cs", "quadrupole_coupling_size_MHz": 0.867, "highest_NQR_line_MHz": 0.17}, "Eu": {"Vzz_1e21_V_per_m2": null}, "F1": {"Vzz_1e21_V_per_m2": 2.49, "asymmetry": 0.09}, "F2": {"Vzz_1e21_V_per_m2": 5.04, "asymmetry": 0.63}, "F3": {"Vzz_1e21_V_per_m2": 3.32, "asymmetry": 0.78}, "F4": {"Vzz_1e21_V_per_m2": 8.69, "asymmetry": 0.24}, "F5": {"Vzz_1e21_V_per_m2": 7.82, "asymmetry": 0.26}}}, "structure": {"cell": {"a": 9.455, "b": 8.89, "c": 7.676, "beta": 125.14}, "sites": [["Cs", "2a", 0, 0, 0], ["Cs", "4b", 0.0059, 0.2617, 0.4939], ["Eu", "2a", 0.5439, 0, 0.0235], ["F", "2a", 0.3725, 0, 0.1318], ["F", "2a", 0.6293, 0, 0.8056], ["F", "2a", 0.8391, 0, 0.2296], ["F", "4b", 0.1323, 0.2992, 0.2266], ["F", "4b", 0.3838, 0.1729, 0.7887]], "relaxed_in": "r²SCAN", "starting_structure": "a guess, made by putting other elements into another crystal's structure, and relaxing or resizing it with learned potentials"}, "ground_state": {"method": "r²SCAN", "program": "dft", "energy_above_hull_meV_per_atom": 5, "magnetic_order": "ferromagnetic", "kind_of_order_is_decided_in_this_method": false}, "notes_on_the_results": {"notes": ["In 10²¹ V/m², Vzz comes out as −7.38 (asymmetry 0.03) at Eu. That isn't given as a value, since the f shell isn't half full, and this calculation can't be relied on for which of its orbitals are filled.", "Where the asymmetry is near 1, Vzz's sign and axis say little.", "The remaining notes are on the crystal's structure and ground state.", "Its Eu has a moment of about 6 μB, which marks it as trivalent, or nearly so. The real trivalent ion has no moment in its ground state, since its orbital moment, which is left out here, cancels its spin. r²SCAN also puts its one empty majority-spin 4f level at or just above the Fermi level, which closes any real gap or makes it far too narrow.", "The magnetic order is undecided, since the lowest states are too close to rank with confidence."]}, "run_times": {"this_property": ["r²SCAN single point with electric field gradients (11 atoms, 144 k-points, spin-polarised): 29 s on 16 vCPUs (Intel Xeon)."]}}